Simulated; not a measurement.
{"formula": "Zn2Fe7O12", "space_group": "I4_1/amd", "property": "magnetic ordering temperature, exchange couplings and magnons", "method": {"name": "r²SCAN linear response, with a classical Monte Carlo", "program": "The DFT code and UppASD 6.0.2", "known_error": "On insulators it came within a fifth of the measured ordering temperature for 10 of 16 in our first test, but within a quarter for only 3 of 11 in a second, where it gave 0.5 to 5 times the measured one."}, "notes": ["The spins are turned slightly, with all the electrons free to relax, and the energy is mapped on E = −Σ J e·e over pairs of unit vectors, so a positive J favours parallel spins.", "The response is on a k-mesh of 243 points, with 432 empty bands and a smearing of 0.1 eV.", "The response leaves out the U with which the crystal was relaxed.", "The Curie–Weiss temperature is much rougher than an ordering temperature, and can have the wrong sign where couplings compete.", "An element's sites are numbered as they come in the structure.", "The remaining notes are on the crystal's structure and ground state.", "In our tests on oxides, the gap in r²SCAN with a U missed measured ones by 0.5 eV on average, and was about as often too wide as too narrow.", "r²SCAN+U can choose the wrong magnetic order, or give one to a crystal that really has none."], "values": {"curie_temperature_K": null}, "structure": {"origin_choice": 2, "cell": {"a": 5.968, "c": 25.561}, "sites": [["Zn", "8e", 0, 0.25, 0.2082], ["Fe", "4a", 0, 0.75, 0.125], ["Fe", "8c", 0, 0, 0], ["Fe", "16h", 0, 0.0003, 0.333], ["O", "16h", 0, 0.0184, 0.4129], ["O", "16h", 0, 0.0183, 0.7467], ["O", "16h", 0, 0.0199, 0.079]], "relaxed_in": "r²SCAN+U (U = 2.5 eV on Fe)", "starting_structure": "a calculated one from the Materials Project"}, "ground_state": {"method": "r²SCAN+U", "program": "dft", "energy_above_hull_meV_per_atom": 6, "magnetic_order": "ferrimagnetic"}, "notes_on_the_results": {"notes": ["Since this calculation closes the gap, none of the figures below is given as a value.", "In this calculation it is a metal, although the ground state has a gap, so what follows are a metal's couplings and may be far from the insulator's. Its spins are Fe1 4.10, Fe2 4.53 and Fe3 4.50 μB, as the DFT code shares out the whole cell's spin among its atoms, which gives them much of what they induce around them. The moments on O1 (0.32 μB), O2 (0.32 μB) and O3 (0.12 μB) count as induced, and not as spins.", "The chief couplings in meV, each with the first atom's number of such neighbours and how their spins lie: Fe2–Fe2 +15.9 (2 at 2.98 Å, parallel); Fe3–Fe3 +14.7 (2 at 2.98 Å, parallel), +11.3 (2 at 3.01 Å, parallel); Fe2–Fe3 +7.7 (4 at 2.99 Å, parallel); Fe1–Fe3 −27.5 (8 at 3.51 Å, opposed); Fe1–Fe2 −25.9 (4 at 3.53 Å, opposed).", "All of one atom's couplings add up to: Fe1 +305, Fe2 +92.9, Fe3 +97.1 meV. In such a sum each counts as positive where it favours this order. The model fades them out between 7 and 14 Å, and each sum is of the faded ones, though the chief couplings are given whole. In the model, parallel spins lie 86 meV per spin above this order, with the structure held.", "In the model this order is stable against every small turn, so no spiral, canting or other order lies lower.", "In a classical Monte Carlo (UppASD) it orders at 327 K, against 578 K in mean field. The Curie–Weiss temperature is −153 K. In a ferrimagnet the Curie–Weiss temperature describes only the susceptibility far above the transition, and says little about the transition itself.", "Magnons, by UppASD's linear spin-wave theory without anisotropy: their band is 146 meV wide, and the stiffness D of ħω = Dq² is 73 meV Å². That is an exchange stiffness A of 3.1 pJ/m. The higher magnons would be broadened by the electrons' spin flips."]}, "run_times": {"this_property": ["r²SCAN single point (42 atoms, 75 k-points, spin-polarised, light settings): 42 s on 16 vCPUs (AMD EPYC).", "r²SCAN single point with exchange couplings (42 atoms, 243 k-points, spin-polarised): 2.3 h on 32 vCPUs (AMD EPYC).", "UppASD, classical Heisenberg Monte Carlo temperature scan with the model's ground state and spin waves (14 spins and 2,560 couplings per cell, supercells of some thousands of spins): 44 s on 16 vCPUs (AMD EPYC).", "Together these used 73 vCPU-hours."]}}